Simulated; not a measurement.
{"formula": "Y3Mg11", "space_group": "Immm", "property": "optical response and colour of a metal", "method": {"name": "r²SCAN", "program": "dft", "known_error": "In our tests on 21 metals, its reflectance near 633 nm missed the measured one by 4 percentage points in the median, but by 19 to 28 in copper, TiN and AuAl₂, and in an earlier test by 38 in VN."}, "notes": ["The spectrum is that of independent particles, without local fields or spin–orbit coupling. The free electrons' damping isn't calculated, but taken as 0.1 eV. The transitions between bands are smeared by 0.1 eV, and their lifetimes, which would smooth peaks and dips, are left out.", "A reflectance is a flat surface's at normal incidence, and the colour is that of its mirror reflection in daylight. They and ε are means over polarisations. The film is free-standing and has that mean ε, and the sunlight is AM1.5G. The sphere is far smaller than the wavelength, and a value for a range is a mean over photon energy. The dip is the lowest clear local minimum from 390 to 750 nm, and its place is only rough.", "The lowest plasmon is taken as the first energy at which ε₁ rises through zero with an ε₂ under 2, or under 5 if that zero is sharp. The strongest peak of energy loss can lie far higher. Over 8 eV ε₁ often grazes zero, so the plasmon can be many eV wide, and another zero could have counted. Its energy hasn't been tested against measurement."], "structure": {"cell": {"a": 4.942, "b": 11.266, "c": 12.748}, "sites": [["Y", "2a", 0, 0, 0], ["Y", "4i", 0, 0, 0.2839], ["Mg", "2d", 0.5, 0, 0.5], ["Mg", "4h", 0, 0.1575, 0.5], ["Mg", "8l", 0, 0.2727, 0.1461], ["Mg", "8l", 0, 0.3728, 0.3667]], "relaxed_in": "r²SCAN", "starting_structure": "a calculated one from the Alexandria database"}, "values": {"unscreened_plasma_energy_of_free_electrons_eV": 3.66, "least_unscreened_plasma_energy_over_polarisations_eV": 3.49, "polarisation_of_plasmon_and_onset": "along c", "lowest_plasmon_eV": 11.18, "interband_onset_eV": null, "reflectance_percent": {"450 nm": 60, "550 nm": 61, "633 nm": 59, "650 nm": 58}, "permittivity_at_633_nm": {"ε1": -5.0, "ε2": 18}, "dip_in_reflectance": {"wavelength_nm": 660, "reflectance_percent": 58}, "interband_ε2": {"0.5 eV": 123, "0.75 eV": 52, "1 eV": 25, "1.25 eV": 18, "1.5 eV": 16, "2 eV": 18, "3 eV": 9.5, "5 eV": 2.5}, "plasmonic_quality_−ε1/ε2_at_633_nm": 0.29, "colour_CIELAB": {"L*": 82, "a*": -1, "b*": 0, "C*": 1}, "sunlight_absorbed_by_an_opaque_piece_percent": 33, "daylight_through_a_10_nm_film_percent": 26, "width_of_hyperbolic_range_eV": 0.0, "absorption_of_a_small_sphere_in_water_um2_per_um3": {"400 to 700 nm": 19, "700 to 1350 nm": 5.9}, "mean_interband_ε2_from_800_to_2500_nm": 38}, "ground_state": {"method": "r²SCAN", "program": "dft", "energy_above_hull_meV_per_atom": 60, "magnetic_order": "none"}, "notes_on_the_results": {"notes": ["The free electrons' plasma energy is 3.66 eV (3.6 along a, 3.5 along b and 3.9 along c). The plasmon is given for light polarised along c, where the crystal conducts best. With the transitions between bands, the lowest plasmon lies at 11.18 eV, where that polarisation's ε₁ rises through zero and ε₂, with the free electrons' part, is 0.11.", "For light polarised along c, the ε₂ of the transitions between bands is already over 1 at 0.3 eV, the lowest energy that is looked at, so no onset is given. A clear window, in which it stays under 1 just above the plasmon, is looked for only where the plasmon lies under 5 eV.", "At 633 nm, depending on the polarisation, it reflects 57% along a, 57% along b and 62% along c, a contrast of 5 points.", "The absorption of a small sphere of it in water has no strong, clear peak between 0.5 and 5 eV, but rises to 182 μm² per μm³ by 5 eV. The sphere's plasmon needs ε₁ near −3.5 and a small ε₂."]}, "run_times": {"this_property": ["r²SCAN single point with independent-particle optics (14 atoms, 160 k-points, 80-point k-mesh for the optics, 187 bands, k·p interpolation between the k-points): 1.9 min on 4 vCPUs (AMD EPYC)."]}}